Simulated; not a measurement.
{"formula": "La6IrPt2Br3", "space_group": "C2/m", "property": "Mössbauer parameters", "of": {"nucleus": "193Ir"}, "method": {"name": "r²SCAN+rVV10", "program": "dft", "known_error": "These runs use's own PAW data, which differ from the ground state's."}, "notes": ["Spin–orbit coupling is left out, which can move the gradients at and beside Ir and Pt. In our tests it moved some heavy elements' by next to nothing, and Bi's in Bi₂Se₃ by over half."], "structure": {"cell": {"a": 7.417, "b": 12.533, "c": 8.173, "beta": 108.1}, "sites": [["La", "4i", 0.2642, 0, 0.7997], ["La", "8j", 0.2254, 0.1628, 0.2005], ["Ir", "2a", 0, 0, 0], ["Pt", "4g", 0, 0.3333, 0], ["Br", "2d", 0, 0.5, 0.5], ["Br", "4h", 0, 0.1666, 0.5]], "relaxed_in": "r²SCAN+rVV10", "starting_structure": "a calculated one from the Alexandria database"}, "values": {"sites": {"Ir": {"isomer_shift_mm_per_s": 3.87, "quadrupole_splitting_mm_per_s": -3.65, "Vzz_1e21_V_per_m2": -22.3, "asymmetry": 0.62, "Vzz_axis": "at 81° to its shortest bond (to La)"}}}, "ground_state": {"method": "r²SCAN+rVV10", "program": "dft", "energy_above_hull_meV_per_atom": 0, "magnetic_order": "none"}, "notes_on_the_results": {"notes": ["The parameters are for atoms at rest. Velocities are for the γ ray of 73 keV. The splitting has the sign of eQVzz, for the ground level's tabulated quadrupole moment Q of +751 mb (Stone, IAEA, INDC(NDS)-0833, 2021).", "By Löwdin's projections in the DFT code, Ir's d orbitals hold 8.03 electrons, and dxy + dx²−y² − (dxz + dyz)/2 − dz² is −0.02, with z along the axis of Vzz. These counts move charge from anions to cations, so they compare only between sites with like neighbours, and to about 0.03 electron. A positive imbalance makes Vzz more positive, but uneven p orbitals, which aren't counted, often outweigh it.", "The isomer shift is against Ir metal, from the density at the nucleus by a straight line that is fitted to the measured shifts of 7 sites. So few sites make the known error itself unsure, and five of them are complex ions, which we calculated in salts of our own choice."]}, "run_times": {"this_property": ["r²SCAN+rVV10 single point with electric field gradients (12 atoms, 567 k-points): 4.0 min on 4 vCPUs (Intel Xeon).", "r²SCAN+rVV10 single point with electric field gradients on a coarser k-mesh as a check (12 atoms, 294 k-points): 2.8 min on 4 vCPUs (Intel Xeon).", "r²SCAN+rVV10 single point (12 atoms, 294 k-points): 33 s on 16 vCPUs (Intel Xeon).", "Together these used 36 vCPU-minutes."]}}